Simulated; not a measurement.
{"formula": "ThMn2Ge2", "space_group": "I4/mmm", "property": "plasma frequency and Fermi velocity", "method": {"name": "r²SCAN", "program": "Our DFT code and BoltzTraP2 26.3.1", "known_error": "In our tests on 28 metals, its plasma frequencies missed the measured ones by 13% in the median and were mostly too high, most of all in the magnets Fe and FeSn, at 1.7 and 2.6 times the measured."}, "notes": ["BoltzTraP2 interpolated the bands from 276 irreducible k-points. The sums over the Fermi surface are at 300 K, without spin–orbit coupling. The plasma frequency is Drude's, unscreened. All electrons are taken to have one mean free path λ, which isn't calculated. Correlations that make electrons heavier are left out.", "These are the figures of the magnetic order that is given, and can change much with that order.", "The remaining notes are on the crystal's structure and ground state.", "r²SCAN can give a metal moments that are too large, or that the real one lacks, and can choose the wrong order.", "r²SCAN's large moments on Mn made several metals' volumes over 5% too large in our tests."], "values": {"plasma_frequency_eV": 2.36, "rms_fermi_velocity_1e5_m_per_s": 3.99, "resistivity_times_mean_free_path_1e-16_ohm_m2": 36.3, "lowest_plasma_frequency_eV": 1.96, "highest_plasma_frequency_eV": 3.01, "resistivity_times_mean_free_path_along_best_axis_1e-16_ohm_m2": 23.8, "resistivity_times_mean_free_path_along_worst_axis_1e-16_ohm_m2": 49.1}, "structure": {"cell": {"a": 4.115, "c": 11.139}, "sites": [["Th", "2a", 0, 0, 0], ["Mn", "4d", 0, 0.5, 0.25], ["Ge", "4e", 0, 0, 0.3827]], "relaxed_in": "r²SCAN", "starting_structure": "a calculated one from the Materials Project"}, "ground_state": {"method": "r²SCAN", "program": "our DFT code", "energy_above_hull_meV_per_atom": 0, "magnetic_order": "antiferromagnetic"}, "repeats": [{"of": "a sum over the Fermi surface", "report": ["Fermi surface at 300 K, on the structure that our DFT code relaxed, by BoltzTraP2 on VASP's bands in r²SCAN without spin–orbit coupling.", "The plasma frequency is 1.96 eV in the ab plane and 3.01 along c, with a root mean square of 2.37. The root-mean-square velocity is 4.00 × 10⁵ m/s.", "With one mean free path for all electrons, the resistivity times that path is 49.3 × 10⁻¹⁶ Ω m² in the ab plane and 23.9 along c, with a harmonic mean of 36.3.", "Each run chooses its own uniform k-mesh, which here has 2,904 points, so part of any difference from another run may be the mesh's."], "run_times": {"this_calculation": ["BoltzTraP2, band interpolation and Boltzmann transport, 3 runs (10 atoms, 12 bands): from 3 s (50 irreducible k-points) to 5 s (276 irreducible k-points) on 4 vCPUs, summing to 12 s."]}}], "notes_on_the_results": {"notes": ["The plasma frequency is 1.96 eV in the ab plane and 3.01 along c, with a root mean square of 2.36.", "The resistivity times λ is 49.1 × 10⁻¹⁶ Ω m² in the ab plane and 23.8 along c, with a harmonic mean of 36.3."]}, "run_times": {"this_property": ["Our DFT code, r²SCAN single point with band energies, 5 runs (10 atoms, 432 k-points, spin-polarised): from 10 s (bands at 50 k-points) to 35 s (bands at 320 k-points) on 16 vCPUs (AMD EPYC), summing to 2.0 min.", "BoltzTraP2, band interpolation and Boltzmann transport, 3 runs (10 atoms, 12 bands): from 4 s (50 irreducible k-points) to 4 s (276 irreducible k-points) on 4 vCPUs (AMD EPYC), summing to 12 s.", "Together these used 33 vCPU-minutes."]}}